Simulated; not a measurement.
{"formula": "Pb4As2S6ICl", "space_group": "Pmn2_1", "property": "spin–orbit splittings at the band edges", "method": {"name": "r²SCAN with spin–orbit coupling", "program": "dft", "known_error": "In our tests on 11 semiconductors with no atom heavier than tellurium, r²SCAN's split-off energies were typically 5% under the measured ones (in Carrier and Wei, arXiv:cond-mat/0403409), while its gaps are usually too narrow, and its spin splittings have had only one test against measurement (Sakano et al., arXiv:1205.3005)."}, "notes": ["The bands, and so the gap, were made self-consistent with spin–orbit coupling, with no atom moved.", "Coordinates of k are in the reciprocal axes of the conventional cell.", "The remaining notes are on the crystal's structure and ground state.", "Without spin–orbit coupling, the gap in r²SCAN+rVV10 of a halide of Tl or Pb is typically about 10% too narrow.", "With spin–orbit coupling a gap in r²SCAN+rVV10 is usually too narrow, so it needn't be nearer the real one than the gap without."], "caution": "The crystal's structure or ground state is in some doubt; see the notes after the results.", "values": {"r²SCAN_gap_without_the_coupling_eV": 2.09, "r²SCAN_gap_with_the_coupling_eV": 1.71, "valence_top_at": "near k = (0.01, 0, 0.27)", "conduction_bottom_at": "near k = (0.17, 0, 0)", "valence_spin_splitting_meV": 0, "conduction_spin_splitting_meV": 4, "conduction_spin_splitting_coefficient_α_eV_Å": "under 0.05"}, "structure": {"cell": {"a": 6.664, "b": 11.548, "c": 9.459}, "sites": [["Pb", "2a", 0, 0.0711, 0], ["Pb", "2a", 0, 0.1241, 0.4826], ["Pb", "2a", 0, 0.5853, 0.0571], ["Pb", "2a", 0, 0.6253, 0.5944], ["As", "2a", 0, 0.3284, 0.8222], ["As", "2a", 0, 0.8296, 0.2517], ["S", "2a", 0, 0.3481, 0.5859], ["S", "2a", 0, 0.8491, 0.487], ["S", "4b", 0.2483, 0.9561, 0.2026], ["S", "4b", 0.2506, 0.4537, 0.8682], ["I", "2a", 0, 0.2942, 0.1906], ["Cl", "2a", 0, 0.7911, 0.8983]], "relaxed_in": "r²SCAN+rVV10", "starting_structure": "a calculated one from the Materials Project"}, "ground_state": {"method": "r²SCAN+rVV10", "program": "dft", "energy_above_hull_meV_per_atom": 1, "magnetic_order": "none"}, "notes_on_the_results": {"notes": ["Without the coupling, neither edge is a threefold level that lies clear of the other bands, so no split-off energy is given.", "Spins at the valence edge: the band's two branches lie within 1 meV of each other. The edge lies 0.153 Å⁻¹ from the zone-boundary point k = (0, 0, 0.5), where time reversal makes them meet, and 188 meV higher than the band there. That is more than the splitting, so the edge has been moved by something else, and no linear coefficient describes it.", "Spins at the conduction edge: the band's two branches lie 3.9 meV apart. The edge lies 0.157 Å⁻¹ from Γ, where time reversal makes them meet, and 3.1 meV lower than the band there. Near Γ they have no splitting that is linear in k, or one with a coefficient under 0.05 eV Å. The fit gives about 0.026, which is too small to be resolved here.", "The remaining notes are on the crystal's structure and ground state.", "The ground state's band edges weren't searched for again with spin–orbit coupling, so its gap with that may be too wide."]}, "run_times": {"this_property": ["r²SCAN single point (28 atoms, 12 k-points): 16 s on 4 vCPUs (AMD EPYC).", "r²SCAN single point (28 atoms, 60 k-points): 16 s on 16 vCPUs (AMD EPYC).", "r²SCAN single point with band energies, 3 runs (28 atoms, 12 k-points): from 13 s (bands at 10 k-points) to 27 s (bands at 39 k-points) on 16 vCPUs (AMD EPYC), summing to 61 s.", "r²SCAN single point with band energies (28 atoms, 12 k-points, bands at 6 k-points): 28 s on 4 vCPUs (AMD EPYC).", "r²SCAN+SOC single point with band energies (28 atoms, 12 k-points, with a search for the band edges over many further k-points): 4.8 min on 16 vCPUs (AMD EPYC).", "Together these used 99 vCPU-minutes."]}}